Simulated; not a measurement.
{"material": "amorphous SiO₂/largely crystalline HfO₂ with an oxide layer of 75% Eu and 25% Rb", "family": "dipole layers between amorphous silica and largely crystalline hafnia", "design": {"dopant": "Rb", "codopant": "Eu", "share": 75}, "added_cations_1e14_per_cm2": {"Eu": 5.44, "Rb": 1.81}, "method": "Learned potentials made this structure. NEP89 quenched the two films, and PET-MAD relaxed them, and then, with every mass set to 25 u, melted the middle of the stack at 5000 K, held it at 3200 K for 4.5 ps, cooled it to 1400 K in 9 ps and then to 100 K, and relaxed it. r²SCAN in VASP at 420 eV (PAW, Γ point, dipole correction) then relaxed it for up to 12 steps, towards 0.12 eV/Å. Atoms tagged 0 stayed where the potentials put them, and those tagged 2 moved as one body. A threshold shift is the vacuum step of a blank, which is the same stack with a layer of HfO₂, less this stack's. The learned potential is poor for open 4f shells, so it melted Y in place of Eu, and only the DFT relaxation tells the two apart. There Eu is trivalent, with its 4f electrons held in the core, so their levels are left out of the gap. Our DFT code has no PAW file of Eu, Gd or Yb with 4f in the core, so VASP calculated these cells. The undoped ones are our DFT code's.", "check_against_measurements": "This method missed its check: for six elements, differences between mean shifts were 0.32 V off, where 0.25 was allowed and predicting no change gives 0.44. That supports a large change's direction, and not its size. The other quantities are unchecked. No measured shift was compared for Eu. No measured shift was compared for Rb.", "limits": "There is no silicon channel, gate metal or fixed charge, and the layer was put at the interface by hand. The potentials have no explicit long-range electrostatics. PET-MAD's energies favour large dipoles more than r²SCAN's do, so it probably exaggerates differences between layers. The slab's free faces can set its gap. The melt's height is fixed by an assumed volume for each oxide, which the added thickness mostly repeats.", "note": "This is one small glass. Its step scatters from glass to glass by 0.6 to 1.2 V, depending on the layer, so only the mean of many is a prediction. A state's shares are of its weight inside VASP's PAW spheres, and another division would give other shares.", "zero_of_the_shifts": "The blank only adds HfO₂ to HfO₂, which should shift nothing, yet its vacuum step lies 0.26 ± 0.05 V from that of the stack with no layer, for an unknown cause. So the zero of these shifts is unsure by about that much, and those from the blank were mostly more negative than the measured ones.", "threshold_shift_of_all_cells_V": {"mean": -0.809, "standard_error": 0.083, "cells": 127, "mean_from_the_stack_with_no_layer": -0.547}, "r2SCAN": {"vacuum_step_hafnia_less_silica_eV": -0.776, "slab_gap_eV": 4.231, "highest_filled_state_shares": {"Si": 0.0, "O": 0.89, "Hf": 0.07, "Eu": 0.05, "Rb": 0.0}, "lowest_empty_state_shares": {"Si": 0.0, "O": 0.14, "Hf": 0.83, "Eu": 0.03, "Rb": 0.0}, "threshold_shift_V": -0.629, "largest_force_left_eV_per_angstrom": 0.052, "dopants": {"Eu": {"effective_coordination_number": 5.23, "oxygen_bond_angstrom": 2.32, "share_of_its_oxygens_on_Si": 0.3, "share_of_its_oxygens_on_Hf": 0.74}, "Rb": {"effective_coordination_number": 5.86, "oxygen_bond_angstrom": 2.96, "share_of_its_oxygens_on_Si": 0.62, "share_of_its_oxygens_on_Hf": 0.38}}, "Si_O_Si_bridges": 44, "oxygens_on_one_Si": 8, "O_O_bonds": 0}, "structure_from_the_learned_potentials": {"cell_angstrom": [10.5, 10.5, 29.0], "elements": "Si O Si O O Si Si O Si O O O O Si O Si O O O O Si O Si O O Si Si Si O O O O Si O O Si O O O Si O O O Si O Si O O O O O O O Si Si O O O O O O O Si Si Si O Si O O Si O O O Hf O O O Hf Hf O Hf O O O O O O O O O O Hf O O O Hf O O O Hf O O O O O Hf O O O Hf O Hf O Hf Hf O Hf O O O O O Hf Hf O Hf Hf O O O Hf O Hf Hf O O Hf O O O Hf O Hf Hf O Eu O Eu Eu Rb O Eu Eu O O O O O O Rb O Eu", "tags": "000011000110111111111010000111101010110101001101010011001110000000001100122111212212122122211111112122112221221221221211122211112212211221222111111111111111111111", "positions_angstrom": [[4.75, 7.036, 8.478], [2.42, 5.132, 5.732], [0.911, 1.338, 5.997], [9.968, 1.146, 5.228], [7.24, 7.986, 15.79], [7.431, 5.712, 9.176], [4.015, 5.354, 6.11], [6.361, 6.863, 8.688], [9.177, 10.267, 5.661], [10.287, 8.098, 9.786], [5.359, 1.06, 11.916], [8.077, 5.046, 7.831], [2.629, 4.434, 10.288], [4.152, 0.952, 10.928], [6.951, 4.45, 10.121], [9.596, 7.262, 10.986], [2.464, 7.812, 11.856], [0.171, 6.171, 11.682], [4.551, 1.078, 9.35], [2.136, 8.739, 9.267], [1.495, 4.695, 9.178], [4.184, 5.686, 7.719], [3.104, 8.482, 10.56], [8.884, 2.545, 7.943], [4.571, 6.675, 5.322], [6.017, 2.934, 6.085], [1.333, 4.062, 6.326], [8.196, 0.937, 10.531], [9.166, 8.129, 12.295], [4.858, 8.498, 15.298], [3.471, 9.986, 11.045], [9.097, 10.41, 7.301], [10.356, 4.557, 11.449], [2.568, 8.235, 5.341], [2.998, 2.075, 11.407], [8.727, 3.839, 6.97], [8.826, 10.477, 13.706], [7.159, 1.082, 9.366], [7.56, 3.459, 5.88], [6.223, 7.905, 14.535], [10.188, 4.301, 6.332], [6.343, 3.781, 12.66], [1.618, 2.688, 5.491], [0.97, 7.788, 8.694], [1.376, 6.243, 8.789], [8.177, 9.365, 12.751], [4.386, 8.223, 7.418], [7.93, 10.084, 11.318], [6.209, 0.022, 7.337], [0.061, 4.253, 9.859], [0.701, 8.116, 7.159], [10.209, 9.089, 5.14], [8.87, 4.447, 11.999], [2.592, 3.63, 11.704], [6.171, 10.5, 5.707], [0.667, 1.459, 7.597], [6.002, 6.548, 13.785], [3.305, 4.495, 12.834], [4.232, 7.471, 9.942], [5.818, 1.536, 5.245], [7.659, 10.104, 5.131], [1.819, 3.884, 7.847], [4.148, 8.184, 5.795], [5.887, 1.155, 8.446], [1.2, 8.951, 5.855], [4.926, 4.071, 5.692], [9.696, 1.158, 8.187], [5.078, 9.391, 5.206], [8.426, 6.493, 10.199], [7.45, 3.803, 11.538], [1.77, 10.483, 5.867], [5.759, 2.565, 7.656], [1.739, 7.618, 20.253], [4.399, 2.388, 23.445], [0.399, 9.392, 21.856], [6.259, 2.212, 18.189], [9.832, 0.817, 19.538], [8.484, 7.997, 17.39], [7.065, 7.638, 22.342], [6.619, 7.687, 20.181], [4.402, 5.886, 23.444], [3.256, 0.638, 23.867], [9.622, 8.13, 19.211], [5.698, 7.636, 23.814], [9.692, 3.562, 19.377], [0.401, 5.89, 21.856], [5.65, 9.39, 21.858], [6.857, 0.589, 15.629], [0.446, 4.138, 23.811], [8.175, 2.388, 22.053], [8.178, 5.888, 22.051], [9.01, 0.977, 15.602], [4.313, 4.269, 19.646], [8.62, 2.166, 17.257], [8.156, 2.671, 14.799], [2.917, 5.844, 19.655], [8.306, 6.143, 18.257], [6.188, 4.769, 16.677], [8.506, 4.138, 23.864], [0.821, 2.406, 19.689], [5.647, 2.389, 21.858], [3.257, 7.639, 23.866], [1.769, 0.546, 20.234], [1.659, 4.23, 20.251], [0.396, 2.387, 21.854], [9.651, 2.387, 23.441], [3.255, 4.139, 23.869], [10.134, 7.553, 16.393], [5.697, 4.137, 23.814], [9.654, 9.387, 23.445], [6.998, 0.712, 20.247], [9.65, 5.887, 23.442], [0.449, 0.639, 23.813], [0.611, 9.273, 16.149], [1.814, 4.138, 22.34], [2.927, 9.389, 22.054], [3.057, 0.377, 18.347], [5.65, 5.888, 21.857], [4.402, 9.198, 18.256], [7.01, 3.764, 20.125], [1.674, 5.97, 18.138], [8.508, 0.64, 23.869], [4.401, 9.388, 23.443], [7.064, 0.638, 22.343], [6.956, 9.442, 18.037], [8.239, 2.112, 19.205], [6.77, 2.954, 16.362], [5.335, 2.715, 14.978], [2.924, 2.389, 22.056], [2.928, 5.887, 22.054], [5.238, 2.579, 19.869], [5.697, 0.64, 23.816], [1.814, 0.637, 22.339], [5.855, 9.47, 19.705], [1.888, 8.21, 15.008], [8.176, 9.388, 22.06], [1.816, 7.638, 22.34], [0.477, 0.608, 15.277], [8.507, 7.635, 23.868], [0.448, 7.639, 23.812], [7.063, 4.138, 22.34], [9.272, 9.894, 16.84], [5.568, 9.902, 16.576], [0.404, 9.456, 19.761], [7.993, 2.212, 11.501], [6.574, 1.634, 13.538], [4.008, 0.656, 16.637], [10.215, 5.866, 19.362], [5.043, 4.771, 14.298], [1.006, 0.12, 12.458], [3.246, 5.786, 15.165], [6.271, 5.661, 18.931], [2.072, 6.607, 13.523], [6.747, 8.971, 13.376], [2.013, 2.106, 18.154], [4.315, 6.586, 18.475], [4.398, 0.75, 19.785], [9.664, 0.876, 9.793], [1.547, 9.458, 17.944], [2.278, 2.824, 15.583], [0.981, 3.668, 12.22], [3.143, 7.189, 16.726]]}, "structure_after_r2SCAN": {"cell_angstrom": [10.5, 10.5, 29.0], "elements": "Si O Si O O Si Si O Si O O O O Si O Si O O O O Si O Si O O Si Si Si O O O O Si O O Si O O O Si O O O Si O Si O O O O O O O Si Si O O O O O O O Si Si Si O Si O O Si O O O Hf O O O Hf Hf O Hf O O O O O O O O O O Hf O O O Hf O O O Hf O O O O O Hf O O O Hf O Hf O Hf Hf O Hf O O O O O Hf Hf O Hf Hf O O O Hf O Hf Hf O O Hf O O O Hf O Hf Hf O Eu O Eu Eu Rb O Eu Eu O O O O O O Rb O Eu", "tags": "000011000110111111111010000111101010110101001101010011001110000000001100122111212212122122211111112122112221221221221211122211112212211221222111111111111111111111", "positions_angstrom": [[4.75, 7.036, 8.478], [2.42, 5.132, 5.732], [0.911, 1.338, 5.997], [9.968, 1.146, 5.228], [7.543, 7.795, 15.725], [7.421, 5.694, 9.181], [4.015, 5.354, 6.11], [6.361, 6.863, 8.688], [9.177, 10.267, 5.661], [10.272, 8.084, 9.757], [5.393, 0.993, 11.865], [8.077, 5.046, 7.831], [2.649, 4.42, 10.294], [4.16, 0.901, 10.91], [6.967, 4.418, 10.129], [9.628, 7.208, 10.951], [2.448, 7.741, 11.852], [0.194, 6.117, 11.622], [4.541, 1.036, 9.326], [2.14, 8.722, 9.276], [1.511, 4.688, 9.185], [4.184, 5.686, 7.719], [3.097, 8.439, 10.578], [8.884, 2.545, 7.943], [4.571, 6.675, 5.322], [6.017, 2.934, 6.085], [1.333, 4.062, 6.326], [8.211, 0.878, 10.509], [9.247, 8.077, 12.266], [5.121, 8.266, 15.341], [3.473, 9.941, 11.052], [9.097, 10.41, 7.301], [10.377, 4.505, 11.432], [2.568, 8.235, 5.341], [3.014, 2.029, 11.378], [8.727, 3.839, 6.97], [8.921, 10.404, 13.646], [7.163, 1.066, 9.36], [7.56, 3.459, 5.88], [6.459, 7.71, 14.526], [10.188, 4.301, 6.332], [6.393, 3.634, 12.66], [1.618, 2.688, 5.491], [0.97, 7.788, 8.694], [1.374, 6.236, 8.791], [8.251, 9.287, 12.712], [4.386, 8.223, 7.418], [7.93, 10.028, 11.304], [6.209, 0.022, 7.337], [0.078, 4.203, 9.841], [0.701, 8.116, 7.159], [10.209, 9.089, 5.14], [8.896, 4.4, 11.993], [2.632, 3.585, 11.7], [6.171, 10.5, 5.707], [0.667, 1.459, 7.597], [6.294, 6.345, 13.778], [3.378, 4.386, 12.854], [4.231, 7.446, 9.944], [5.818, 1.536, 5.245], [7.659, 10.104, 5.131], [1.819, 3.884, 7.847], [4.148, 8.184, 5.795], [5.887, 1.155, 8.446], [1.2, 8.951, 5.855], [4.926, 4.071, 5.692], [9.696, 1.158, 8.187], [5.078, 9.391, 5.206], [8.424, 6.469, 10.196], [7.483, 3.735, 11.531], [1.77, 10.483, 5.867], [5.759, 2.565, 7.656], [1.991, 7.265, 20.252], [4.698, 2.011, 23.443], [0.697, 9.015, 21.855], [6.545, 1.877, 18.199], [10.13, 0.456, 19.519], [8.803, 7.722, 17.313], [7.364, 7.261, 22.34], [6.947, 7.359, 20.203], [4.7, 5.51, 23.442], [3.554, 0.262, 23.865], [9.916, 7.866, 19.122], [5.997, 7.26, 23.812], [9.97, 3.177, 19.389], [0.7, 5.513, 21.854], [5.948, 9.014, 21.856], [7.077, 0.382, 15.674], [0.745, 3.761, 23.809], [8.474, 2.011, 22.051], [8.476, 5.512, 22.049], [9.213, 0.785, 15.572], [4.58, 3.884, 19.63], [8.874, 1.905, 17.249], [8.323, 2.486, 14.816], [3.192, 5.434, 19.681], [8.609, 5.878, 18.168], [6.399, 4.507, 16.726], [8.804, 3.762, 23.862], [1.084, 2.029, 19.712], [5.945, 2.013, 21.856], [3.556, 7.262, 23.864], [2.065, 0.172, 20.239], [1.951, 3.824, 20.268], [0.694, 2.01, 21.852], [9.949, 2.01, 23.439], [3.553, 3.762, 23.867], [10.477, 7.357, 16.315], [5.995, 3.76, 23.812], [9.952, 9.011, 23.443], [7.299, 0.344, 20.247], [9.949, 5.51, 23.44], [0.748, 0.263, 23.812], [0.868, 9.143, 16.132], [2.113, 3.762, 22.339], [3.226, 9.012, 22.052], [3.354, 0.051, 18.389], [5.948, 5.511, 21.855], [4.689, 8.874, 18.273], [7.308, 3.39, 20.151], [1.948, 5.598, 18.174], [8.806, 0.264, 23.867], [4.7, 9.012, 23.441], [7.363, 0.262, 22.341], [7.248, 9.09, 18.044], [8.53, 1.746, 19.189], [6.983, 2.695, 16.383], [5.512, 2.5, 15.041], [3.223, 2.013, 22.054], [3.227, 5.511, 22.052], [5.545, 2.229, 19.884], [5.996, 0.263, 23.814], [2.112, 0.261, 22.337], [6.164, 9.122, 19.714], [2.153, 8.187, 14.976], [8.475, 9.012, 22.058], [2.114, 7.262, 22.338], [0.678, 0.455, 15.236], [8.806, 7.259, 23.866], [0.747, 7.263, 23.81], [7.362, 3.762, 22.338], [9.495, 9.659, 16.742], [5.868, 9.634, 16.612], [0.729, 9.086, 19.775], [8.07, 2.161, 11.467], [6.708, 1.428, 13.518], [4.29, 0.352, 16.686], [10.483, 5.534, 19.387], [5.178, 4.619, 14.375], [1.054, 0.06, 12.44], [3.378, 5.682, 15.23], [6.566, 5.347, 18.962], [2.12, 6.494, 13.596], [6.853, 8.85, 13.376], [2.271, 1.736, 18.176], [4.555, 6.288, 18.582], [4.708, 0.414, 19.802], [9.677, 0.825, 9.777], [1.851, 9.142, 17.923], [2.608, 2.549, 15.65], [1.015, 3.633, 12.205], [3.306, 7.069, 16.883]]}, "run_times": ["melt and quench of 2 cells with the learned potential PET-MAD, 64 runs (162 atoms): 2,958 to 5,435 s each on 4 vCPUs (AMD EPYC, Intel Xeon).", "r²SCAN relaxation in VASP, 127 runs (162 atoms): 1,085 to 6,194 s each on 16 vCPUs (AMD EPYC, Intel Xeon).", "HSE06 single point in VASP, 4 runs (162 atoms): 1,265 to 1,934 s each on 16 vCPUs (AMD EPYC, Intel Xeon)."]}